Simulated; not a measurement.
{"formula": "Sr2MnIr3Ge4", "space_group": "P-4m2", "property": "altermagnetism and spin splitting", "method": {"name": "r²SCAN", "program": "dft", "known_error": "Its classing of a given order agreed with a second analysis for all 137 antiferromagnets in our tests, so it is as sure as the calculated order and structure."}, "notes": ["The values leave out spin–orbit coupling.", "The remaining notes are on the crystal's structure and ground state.", "r²SCAN can give a metal moments that are too large, or that the real one lacks, and can choose the wrong order."], "values": {"is_altermagnet": false, "largest_spin_moment_within_a_sphere_μB": 3.61}, "structure": {"cell": {"a": 4.282, "c": 10.416}, "sites": [["Sr", "2g", 0, 0.5, 0.2536], ["Mn", "1a", 0, 0, 0], ["Ir", "1b", 0.5, 0.5, 0], ["Ir", "2g", 0, 0.5, 0.6224], ["Ge", "1c", 0.5, 0.5, 0.5], ["Ge", "1d", 0, 0, 0.5], ["Ge", "2g", 0, 0.5, 0.8678]], "relaxed_in": "r²SCAN", "starting_structure": "a calculated one from the Alexandria database"}, "ground_state": {"method": "r²SCAN", "program": "dft", "energy_above_hull_meV_per_atom": 95, "magnetic_order": "antiferromagnetic"}, "notes_on_the_results": {"notes": ["In the calculated order, spins are parallel out to 9.58 Å, and opposed in all of the Mn–Mn pairs at 10.42 Å and in all at 11.26 Å. The real crystal's pattern can be another.", "It isn't an altermagnet, since a translation takes one spin's atoms to the other's, which makes the two spins' bands the same at every k-point. None of the orders that were searched is one."]}}